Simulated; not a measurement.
{"formula": "CsRb2ScCl6", "space_group": "P2_1/c", "property": "spin–orbit splittings at the band edges", "method": {"name": "r²SCAN with spin–orbit coupling", "program": "dft", "known_error": "In our tests on 11 semiconductors with no atom heavier than tellurium, r²SCAN's split-off energies were typically 5% under the measured ones (in Carrier and Wei, arXiv:cond-mat/0403409), while its gaps are usually too narrow, and its spin splittings have had only one test against measurement (Sakano et al., arXiv:1205.3005)."}, "notes": ["The bands, and so the gap, were made self-consistent with spin–orbit coupling, with no atom moved.", "The crystal has an inversion, which with time reversal keeps every level twofold, so no band's spins are split.", "Coordinates of k are in the reciprocal axes of the conventional cell.", "The remaining notes are on the crystal's structure and ground state.", "The gap of a halide in r²SCAN+rVV10 is typically 25 to 35% too narrow, by our tests."], "values": {"r²SCAN_gap_without_the_coupling_eV": 4.51, "r²SCAN_gap_with_the_coupling_eV": 4.51, "valence_top_at": "zone-boundary point k = (0.5, 0, −1)", "conduction_bottom_at": "Γ", "valence_spin_splitting_meV": 0, "valence_spin_splitting_coefficient_α_eV_Å": 0, "conduction_spin_splitting_meV": 0, "conduction_spin_splitting_coefficient_α_eV_Å": 0}, "structure": {"cell": {"a": 7.499, "b": 8.253, "c": 13.393, "beta": 128.03}, "sites": [["Cs", "2a", 0, 0, 0], ["Rb", "4e", 0.2752, 0.0767, 0.7414], ["Sc", "2d", 0.5, 0, 0.5], ["Cl", "4e", 0.1478, 0.0732, 0.2876], ["Cl", "4e", 0.2731, 0.6578, 0.045], ["Cl", "4e", 0.4512, 0.2493, 0.0884]], "relaxed_in": "r²SCAN+rVV10", "starting_structure": "a calculated one from the Alexandria database"}, "ground_state": {"method": "r²SCAN+rVV10", "program": "dft", "energy_above_hull_meV_per_atom": 42, "magnetic_order": "none"}, "notes_on_the_results": {"notes": ["Without the coupling, neither edge is a threefold level that lies clear of the other bands, so no split-off energy is given."]}, "run_times": {"this_property": ["r²SCAN single point (20 atoms, 18 k-points): 24 s on 4 vCPUs (Intel Xeon).", "r²SCAN single point (20 atoms, 60 k-points): 19 s on 16 vCPUs (Intel Xeon).", "r²SCAN single point with band energies, 2 runs (20 atoms, 18 k-points): 18 s (bands at 69 k-points) and 23 s (bands at 45 k-points) on 16 vCPUs (Intel Xeon).", "r²SCAN+SOC single point with band energies (20 atoms, 18 k-points, with a search for the band edges over many further k-points): 31 s on 16 vCPUs (Intel Xeon).", "Together these used 26 vCPU-minutes."]}}